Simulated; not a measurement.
{"material": "amorphous Sc₀.₇Y₀.₃O₁.₅ on GaN", "family": "amorphous insulators on GaN and silicon carbide", "design": {"channel": "GaN", "host": "Sc", "guest": "Y", "share": 0.3, "nitrogen": 0}, "what": "one periodic stack of amorphous Sc₀.₇Y₀.₃O₁.₅ and GaN(0001), with two interfaces", "formula": "Ga120Sc31Y13H18N120O75", "method": "Quenched from the melt with the learned potential PET-MAD, and partly relaxed in r²SCAN with the channel's inner planes held. The barriers use this stack's line-up, HSE06 edges for the channel, and dielectric-dependent PBE0 edges for the vibrating glass. The channel is two mirrored halves, whose backs are capped with hydrogen and face each other across a gap.", "check_against_measurements": {"summary": "Barriers for holes were compared with 18 photoemission values from three groups, mostly of simple oxides on GaN. A change of insulator within one group's values was 0.63 eV off, against 1.03 eV for predicting no change, but among the metal oxides alone it was hardly better than predicting no change. Barriers for electrons failed the same check (1.6 eV off, no better than no change), and oxynitrides, the interface's own dipole and the other properties are unchecked.", "properties": {"barrier for holes": {"bar": "missed, with an error in a change of 0.63 eV, where 0.5 was allowed and predicting no change gives 1.03", "least_change_taken_as_resolved": "0.65 eV"}}, "failed": {"barrier for electrons": "an error in a change of 1.63 eV, against a bar of 0.50 and 1.60 for predicting no change"}}, "known_limit": "Against 12 measured cases on GaN and SiC, ten of this method's conduction edges were within about 0.8 eV, as often high as low. MgO's was about 3 eV too low, and that of an oxide of Al and Ti 1.5 eV too high. So a change in the barrier for electrons between insulators was no better than predicting none.", "caveats": ["By our own rule, a cell is partly crystallised if its cations' strongest Bragg peak is over half a perfect crystal's. Glassy ones have 0.15 to 0.4 of it, and some lie between.", "The hybrid's gaps of these glasses can miss those of real films by about 2 eV either way. Silica's is 9.9 eV against a measured 8.9 (Afanas'ev and Stesmans, 2000), and MgO's barriers on GaN are 2.3 eV for holes and 0.1 for electrons, against a measured 1.2 and 2.8 (Supardan and colleagues, 2019)."], "quench_ps": 13.8, "partly_crystallised": false, "strongest_bragg_peak_of_the_cations": 0.254, "barriers_ev": {"electrons": 1.611, "holes": 1.059}, "r2scan_gap_at_one_k_point_ev": 2.365, "largest_force_left_ev_angstrom": 0.118, "structure_from_learned_potential": {"lattice_angstrom": [[9.567, 5.524, 0.0], [-9.567, 5.524, 0.0], [0.0, 0.0, 46.942]], "sites_fractional": [["Ga", 0.0005, 0.4981, 0.5982], ["Ga", 0.1669, 0.8311, 0.5903], ["Ga", 0.9933, 0.9957, 0.5977], ["Ga", 0.1697, 0.3405, 0.5944], ["Ga", 0.3358, 0.6692, 0.5981], ["Ga", 0.3283, 0.1621, 0.5986], ["Ga", 0.4974, 0.4986, 0.5964], ["Ga", 0.664, 0.8307, 0.5989], ["Ga", 0.503, 0.9995, 0.5994], ["Ga", 0.661, 0.3307, 0.5978], ["Ga", 0.8336, 0.6604, 0.5988], ["Ga", 0.8369, 0.1632, 0.5991], ["N", 0.1672, 0.6649, 0.5831], ["N", 0.3351, 0.9991, 0.5846], ["N", 0.1631, 0.1647, 0.5843], ["N", 0.3372, 0.5065, 0.5824], ["N", 0.5013, 0.8344, 0.5841], ["N", 0.4936, 0.3285, 0.5836], ["N", 0.6695, 0.6664, 0.5847], ["N", 0.8283, 0.9952, 0.5836], ["N", 0.6686, 0.1659, 0.585], ["N", 0.832, 0.4953, 0.5844], ["N", 0.9986, 0.8301, 0.5843], ["N", 0.9972, 0.3321, 0.5836], ["Ga", 0.167, 0.6645, 0.5414], ["Ga", 0.3361, 0.0021, 0.542], ["Ga", 0.1664, 0.1662, 0.5426], ["Ga", 0.3345, 0.5014, 0.5416], ["Ga", 0.5007, 0.8337, 0.5428], ["Ga", 0.4994, 0.3328, 0.5424], ["Ga", 0.6672, 0.6673, 0.5429], ["Ga", 0.8319, 0.9995, 0.5425], ["Ga", 0.6675, 0.1666, 0.5432], ["Ga", 0.833, 0.4991, 0.5428], ["Ga", 0.9978, 0.8328, 0.5418], ["Ga", 0.9985, 0.3326, 0.5423], ["N", 0.0, 0.5, 0.5287], ["N", 0.1667, 0.8333, 0.5287], ["N", 0.0, 0.0, 0.5287], ["N", 0.1667, 0.3333, 0.5287], ["N", 0.3333, 0.6667, 0.5287], ["N", 0.3333, 0.1667, 0.5287], ["N", 0.5, 0.5, 0.5287], ["N", 0.6667, 0.8333, 0.5287], ["N", 0.5, 0.0, 0.5287], ["N", 0.6667, 0.3333, 0.5287], ["N", 0.8333, 0.6667, 0.5287], ["N", 0.8333, 0.1667, 0.5287], ["Ga", 0.0, 0.5, 0.4871], ["Ga", 0.1667, 0.8333, 0.4871], ["Ga", 0.0, 0.0, 0.4871], ["Ga", 0.1667, 0.3333, 0.4871], ["Ga", 0.3333, 0.6667, 0.4871], ["Ga", 0.3333, 0.1667, 0.4871], ["Ga", 0.5, 0.5, 0.4871], ["Ga", 0.6667, 0.8333, 0.4871], ["Ga", 0.5, 0.0, 0.4871], ["Ga", 0.6667, 0.3333, 0.4871], ["Ga", 0.8333, 0.6667, 0.4871], ["Ga", 0.8333, 0.1667, 0.4871], ["N", 0.1667, 0.6667, 0.4734], ["N", 0.3333, 1.0, 0.4734], ["N", 0.1667, 0.1667, 0.4734], ["N", 0.3333, 0.5, 0.4734], ["N", 0.5, 0.8333, 0.4734], ["N", 0.5, 0.3333, 0.4734], ["N", 0.6667, 0.6667, 0.4734], ["N", 0.8333, 1.0, 0.4734], ["N", 0.6667, 0.1667, 0.4734], ["N", 0.8333, 0.5, 0.4734], ["N", 0.0, 0.8333, 0.4734], ["N", 1.0, 0.3333, 0.4734], ["Ga", 0.1667, 0.6667, 0.4317], ["Ga", 0.3333, 1.0, 0.4317], ["Ga", 0.1667, 0.1667, 0.4317], ["Ga", 0.3333, 0.5, 0.4317], ["Ga", 0.5, 0.8333, 0.4317], ["Ga", 0.5, 0.3333, 0.4317], ["Ga", 0.6667, 0.6667, 0.4317], ["Ga", 0.8333, 1.0, 0.4317], ["Ga", 0.6667, 0.1667, 0.4317], ["Ga", 0.8333, 0.5, 0.4317], ["Ga", 0.0, 0.8333, 0.4317], ["Ga", 1.0, 0.3333, 0.4317], ["N", 0.0, 0.5, 0.4181], ["N", 0.1667, 0.8333, 0.4181], ["N", 0.0, 0.0, 0.4181], ["N", 0.1667, 0.3333, 0.4181], ["N", 0.3333, 0.6667, 0.4181], ["N", 0.3333, 0.1667, 0.4181], ["N", 0.5, 0.5, 0.4181], ["N", 0.6667, 0.8333, 0.4181], ["N", 0.5, 0.0, 0.4181], ["N", 0.6667, 0.3333, 0.4181], ["N", 0.8333, 0.6667, 0.4181], ["N", 0.8333, 0.1667, 0.4181], ["Ga", 0.0, 0.5, 0.3764], ["Ga", 0.1667, 0.8333, 0.3764], ["Ga", 0.0, 0.0, 0.3764], ["Ga", 0.1667, 0.3333, 0.3764], ["Ga", 0.3333, 0.6667, 0.3764], ["Ga", 0.3333, 0.1667, 0.3764], ["Ga", 0.5, 0.5, 0.3764], ["Ga", 0.6667, 0.8333, 0.3764], ["Ga", 0.5, 0.0, 0.3764], ["Ga", 0.6667, 0.3333, 0.3764], ["Ga", 0.8333, 0.6667, 0.3764], ["Ga", 0.8333, 0.1667, 0.3764], ["N", 0.1667, 0.6667, 0.3628], ["N", 0.3333, 1.0, 0.3628], ["N", 0.1667, 0.1667, 0.3628], ["N", 0.3333, 0.5, 0.3628], ["N", 0.5, 0.8333, 0.3628], ["N", 0.5, 0.3333, 0.3628], ["N", 0.6667, 0.6667, 0.3628], ["N", 0.8333, 1.0, 0.3628], ["N", 0.6667, 0.1667, 0.3628], ["N", 0.8333, 0.5, 0.3628], ["N", 0.0, 0.8333, 0.3628], ["N", 1.0, 0.3333, 0.3628], ["H", 0.3333, 1.0, 0.341], ["H", 0.1667, 0.1667, 0.341], ["H", 0.3333, 0.5, 0.341], ["H", 0.5, 0.8333, 0.341], ["H", 0.6667, 0.6667, 0.341], ["H", 0.6667, 0.1667, 0.341], ["H", 0.8333, 0.5, 0.341], ["H", 0.0, 0.8333, 0.341], ["H", 1.0, 0.3333, 0.341], ["Ga", 0.0022, 0.5014, 0.9993], ["Ga", 0.1693, 0.8314, 0.9989], ["Ga", 0.0011, 0.9992, 0.0014], ["Ga", 0.1683, 0.3329, 0.0003], ["Ga", 0.3358, 0.6682, 0.9994], ["Ga", 0.3353, 0.1673, 0.0011], ["Ga", 0.503, 0.5003, 0.0008], ["Ga", 0.668, 0.8316, 0.0001], ["Ga", 0.5046, 0.9999, 0.9996], ["Ga", 0.6684, 0.3318, 0.9992], ["Ga", 0.834, 0.6652, 0.9998], ["Ga", 0.8329, 0.1661, 0.0012], ["N", 0.1686, 0.6668, 0.0136], ["N", 0.3358, 0.9991, 0.0128], ["N", 0.1681, 0.1664, 0.0143], ["N", 0.3345, 0.5003, 0.0132], ["N", 0.5022, 0.8337, 0.0138], ["N", 0.5032, 0.3333, 0.0138], ["N", 0.6689, 0.666, 0.0141], ["N", 0.8335, 0.9987, 0.014], ["N", 0.6673, 0.1662, 0.0141], ["N", 0.8342, 0.4991, 0.0135], ["N", 0.0023, 0.8319, 0.0131], ["N", 0.002, 0.3342, 0.0132], ["Ga", 0.167, 0.6668, 0.055], ["Ga", 0.3337, 0.9994, 0.0549], ["Ga", 0.167, 0.1669, 0.0557], ["Ga", 0.3335, 0.5004, 0.0551], ["Ga", 0.5003, 0.8334, 0.0552], ["Ga", 0.5011, 0.3335, 0.0553], ["Ga", 0.6673, 0.6668, 0.0554], ["Ga", 0.833, 0.9995, 0.0555], ["Ga", 0.6664, 0.1667, 0.0554], ["Ga", 0.8334, 0.4998, 0.055], ["Ga", 0.0005, 0.8327, 0.055], ["Ga", 0.0005, 0.334, 0.0551], ["N", 0.0, 0.5, 0.069], ["N", 0.1667, 0.8333, 0.069], ["N", 0.0, 0.0, 0.069], ["N", 0.1667, 0.3333, 0.069], ["N", 0.3333, 0.6667, 0.069], ["N", 0.3333, 0.1667, 0.069], ["N", 0.5, 0.5, 0.069], ["N", 0.6667, 0.8333, 0.069], ["N", 0.5, 0.0, 0.069], ["N", 0.6667, 0.3333, 0.069], ["N", 0.8333, 0.6667, 0.069], ["N", 0.8333, 0.1667, 0.069], ["Ga", 0.0, 0.5, 0.1107], ["Ga", 0.1667, 0.8333, 0.1107], ["Ga", 0.0, 0.0, 0.1107], ["Ga", 0.1667, 0.3333, 0.1107], ["Ga", 0.3333, 0.6667, 0.1107], ["Ga", 0.3333, 0.1667, 0.1107], ["Ga", 0.5, 0.5, 0.1107], ["Ga", 0.6667, 0.8333, 0.1107], ["Ga", 0.5, 0.0, 0.1107], ["Ga", 0.6667, 0.3333, 0.1107], ["Ga", 0.8333, 0.6667, 0.1107], ["Ga", 0.8333, 0.1667, 0.1107], ["N", 0.1667, 0.6667, 0.1243], ["N", 0.3333, 1.0, 0.1243], ["N", 0.1667, 0.1667, 0.1243], ["N", 0.3333, 0.5, 0.1243], ["N", 0.5, 0.8333, 0.1243], ["N", 0.5, 0.3333, 0.1243], ["N", 0.6667, 0.6667, 0.1243], ["N", 0.8333, 1.0, 0.1243], ["N", 0.6667, 0.1667, 0.1243], ["N", 0.8333, 0.5, 0.1243], ["N", 0.0, 0.8333, 0.1243], ["N", 1.0, 0.3333, 0.1243], ["Ga", 0.1667, 0.6667, 0.166], ["Ga", 0.3333, 1.0, 0.166], ["Ga", 0.1667, 0.1667, 0.166], ["Ga", 0.3333, 0.5, 0.166], ["Ga", 0.5, 0.8333, 0.166], ["Ga", 0.5, 0.3333, 0.166], ["Ga", 0.6667, 0.6667, 0.166], ["Ga", 0.8333, 1.0, 0.166], ["Ga", 0.6667, 0.1667, 0.166], ["Ga", 0.8333, 0.5, 0.166], ["Ga", 0.0, 0.8333, 0.166], ["Ga", 1.0, 0.3333, 0.166], ["N", 0.0, 0.5, 0.1796], ["N", 0.1667, 0.8333, 0.1796], ["N", 0.0, 0.0, 0.1796], ["N", 0.1667, 0.3333, 0.1796], ["N", 0.3333, 0.6667, 0.1796], ["N", 0.3333, 0.1667, 0.1796], ["N", 0.5, 0.5, 0.1796], ["N", 0.6667, 0.8333, 0.1796], ["N", 0.5, 0.0, 0.1796], ["N", 0.6667, 0.3333, 0.1796], ["N", 0.8333, 0.6667, 0.1796], ["N", 0.8333, 0.1667, 0.1796], ["Ga", 0.0, 0.5, 0.2213], ["Ga", 0.1667, 0.8333, 0.2213], ["Ga", 0.0, 0.0, 0.2213], ["Ga", 0.1667, 0.3333, 0.2213], ["Ga", 0.3333, 0.6667, 0.2213], ["Ga", 0.3333, 0.1667, 0.2213], ["Ga", 0.5, 0.5, 0.2213], ["Ga", 0.6667, 0.8333, 0.2213], ["Ga", 0.5, 0.0, 0.2213], ["Ga", 0.6667, 0.3333, 0.2213], ["Ga", 0.8333, 0.6667, 0.2213], ["Ga", 0.8333, 0.1667, 0.2213], ["N", 0.1667, 0.6667, 0.2349], ["N", 0.3333, 1.0, 0.2349], ["N", 0.1667, 0.1667, 0.2349], ["N", 0.3333, 0.5, 0.2349], ["N", 0.5, 0.8333, 0.2349], ["N", 0.5, 0.3333, 0.2349], ["N", 0.6667, 0.6667, 0.2349], ["N", 0.8333, 1.0, 0.2349], ["N", 0.6667, 0.1667, 0.2349], ["N", 0.8333, 0.5, 0.2349], ["N", 0.0, 0.8333, 0.2349], ["N", 1.0, 0.3333, 0.2349], ["H", 0.3333, 1.0, 0.2567], ["H", 0.1667, 0.1667, 0.2567], ["H", 0.3333, 0.5, 0.2567], ["H", 0.5, 0.8333, 0.2567], ["H", 0.6667, 0.6667, 0.2567], ["H", 0.6667, 0.1667, 0.2567], ["H", 0.8333, 0.5, 0.2567], ["H", 0.0, 0.8333, 0.2567], ["H", 1.0, 0.3333, 0.2567], ["O", 0.6788, 0.9893, 0.7778], ["O", 0.8151, 0.8118, 0.9099], ["O", 0.1694, 0.1538, 0.847], ["Sc", 0.6813, 0.3842, 0.7108], ["Sc", 0.9912, 0.3382, 0.8911], ["Sc", 0.3708, 0.5027, 0.8838], ["O", 0.3012, 0.3715, 0.7398], ["O", 0.5719, 0.6741, 0.7403], ["Sc", 0.9748, 0.8707, 0.7077], ["O", 0.0378, 0.5319, 0.6362], ["O", 0.53, 0.1644, 0.904], ["O", 0.6734, 0.9758, 0.8503], ["Sc", 0.2831, 0.6914, 0.7177], ["Sc", 0.7927, 0.9551, 0.8857], ["O", 0.7006, 0.7517, 0.794], ["O", 0.7445, 0.2563, 0.8011], ["O", 0.6253, 0.3098, 0.6363], ["Sc", 0.7203, 0.6481, 0.758], ["Y", 0.6031, 0.5433, 0.8197], ["O", 0.9987, 0.0041, 0.9618], ["O", 0.4289, 0.5642, 0.7943], ["O", 0.8227, 0.8362, 0.8526], ["O", 0.6878, 0.3251, 0.9602], ["O", 0.4802, 0.3405, 0.799], ["Sc", 0.8171, 0.9682, 0.6655], ["O", 0.5995, 0.486, 0.6865], ["O", 0.1685, 0.3131, 0.9602], ["Sc", 0.3442, 0.3365, 0.942], ["Sc", 0.4832, 0.8362, 0.6632], ["Sc", 0.7731, 0.9218, 0.8201], ["O", 0.5024, 0.4955, 0.6354], ["O", 0.9736, 0.9909, 0.6359], ["O", 0.8408, 0.4068, 0.6857], ["Y", 0.0071, 0.849, 0.9342], ["O", 0.3411, 0.1788, 0.9615], ["O", 0.8356, 0.1631, 0.9616], ["Sc", 0.5807, 0.367, 0.8848], ["Sc", 0.9741, 0.6118, 0.666], ["Sc", 0.9937, 0.3981, 0.7158], ["O", 0.9062, 0.7203, 0.7405], ["O", 0.1799, 0.4735, 0.906], ["O", 0.8377, 0.3402, 0.9121], ["Sc", 0.0873, 0.2599, 0.8327], ["Y", 0.2859, 0.0253, 0.6876], ["Sc", 0.6518, 0.6552, 0.9369], ["O", 0.3622, 0.8438, 0.9099], ["O", 0.7474, 0.4658, 0.8537], ["O", 0.8126, 0.3833, 0.744], ["O", 0.8288, 0.6627, 0.9599], ["O", 0.1208, 0.5569, 0.744], ["O", 0.3076, 0.1495, 0.638], ["O", 0.1754, 0.8403, 0.9589], ["O", 0.8449, 0.1511, 0.6385], ["Y", 0.5095, 0.9839, 0.877], ["Y", 0.6945, 0.1882, 0.661], ["O", 0.5176, 0.1228, 0.764], ["O", 0.6514, 0.8067, 0.9612], ["Sc", 0.3283, 0.3691, 0.7809], ["O", 0.3401, 0.6874, 0.9606], ["O", 0.9866, 0.0589, 0.6913], ["O", 0.2553, 0.473, 0.8495], ["O", 0.1157, 0.5909, 0.6899], ["Y", 0.9654, 0.5845, 0.7658], ["Y", 0.2473, 0.5828, 0.8128], ["O", 0.3846, 0.6216, 0.6914], ["Sc", 0.1336, 0.2073, 0.7194], ["Y", 0.3509, 0.0202, 0.9351], ["Y", 0.5503, 0.0121, 0.7274], ["Sc", 0.2021, 0.5178, 0.6611], ["O", 0.5021, 0.4922, 0.9612], ["O", 0.5207, 0.0069, 0.9596], ["O", 0.5006, 0.6615, 0.9116], ["O", 0.1081, 0.342, 0.6897], ["O", 0.7641, 0.5333, 0.7904], ["Sc", 0.5288, 0.7655, 0.775], ["Y", 0.5255, 0.0339, 0.8051], ["Y", 0.1269, 0.1892, 0.6554], ["O", 0.1842, 0.9931, 0.9045], ["O", 0.6635, 0.9963, 0.6867], ["O", 0.9571, 0.1427, 0.9007], ["Sc", 0.5091, 0.8242, 0.9367], ["O", 0.3752, 0.8839, 0.6958], ["O", 0.339, 0.69, 0.6368], ["O", 0.1624, 0.0306, 0.723], ["O", 0.4199, 0.8131, 0.7474], ["O", 0.69, 0.514, 0.9116], ["O", 0.9684, 0.225, 0.7407], ["O", 0.4208, 0.8057, 0.8079], ["O", 0.6604, 0.9913, 0.9103], ["Sc", 0.8616, 0.4134, 0.8282], ["O", 0.9836, 0.6611, 0.9089], ["O", 0.0332, 0.5614, 0.8087], ["O", 0.5456, 0.1881, 0.6969], ["O", 0.8363, 0.6435, 0.638], ["O", 0.5454, 0.5173, 0.8638], ["Sc", 0.6919, 0.173, 0.9353], ["O", 0.0794, 0.8241, 0.6799], ["Sc", 0.4623, 0.5071, 0.7157], ["Sc", 0.8618, 0.1781, 0.7771], ["Sc", 0.6275, 0.3292, 0.7742], ["Y", 0.8298, 0.6697, 0.8778], ["O", 0.1875, 0.3749, 0.6324], ["Sc", 0.9909, 0.158, 0.9434], ["Y", 0.1766, 0.6455, 0.9299], ["O", 0.4218, 0.0739, 0.8474], ["O", 0.5953, 0.4439, 0.7425], ["O", 0.0068, 0.5208, 0.9603], ["O", 0.6498, 0.814, 0.6393], ["O", 0.7869, 0.7919, 0.6863], ["O", 0.3712, 0.3145, 0.8987], ["Sc", 0.2804, 0.1155, 0.871], ["Sc", 0.472, 0.329, 0.6573], ["O", 0.9277, 0.1045, 0.8083], ["Sc", 0.6792, 0.6507, 0.6572], ["Sc", 0.838, 0.4948, 0.9379], ["O", 0.5111, 0.9985, 0.6386], ["O", 0.1556, 0.3582, 0.7962], ["O", 0.3073, 0.2534, 0.6864], ["O", 0.9542, 0.3269, 0.85]]}, "structure_after_r2scan": {"lattice_angstrom": [[9.567, 5.524, 0.0], [-9.567, 5.524, 0.0], [0.0, 0.0, 46.942]], "sites_fractional": [["Ga", 0.9998, 0.4989, 0.5985], ["Ga", 0.166, 0.8315, 0.5909], ["Ga", 0.9923, 0.9971, 0.5981], ["Ga", 0.1685, 0.3416, 0.5948], ["Ga", 0.3347, 0.6701, 0.5983], ["Ga", 0.3268, 0.1638, 0.5988], ["Ga", 0.4965, 0.4991, 0.5968], ["Ga", 0.6624, 0.8321, 0.5989], ["Ga", 0.5017, 0.0012, 0.5994], ["Ga", 0.6595, 0.332, 0.5979], ["Ga", 0.8324, 0.6617, 0.5992], ["Ga", 0.8349, 0.1646, 0.5992], ["N", 0.1662, 0.6652, 0.5832], ["N", 0.3338, 0.0006, 0.5847], ["N", 0.162, 0.1662, 0.5844], ["N", 0.3365, 0.5073, 0.5827], ["N", 0.4998, 0.8356, 0.5842], ["N", 0.4927, 0.3297, 0.5836], ["N", 0.6682, 0.6673, 0.5849], ["N", 0.8272, 0.9966, 0.5838], ["N", 0.6673, 0.1675, 0.585], ["N", 0.8312, 0.4968, 0.5847], ["N", 0.9977, 0.8313, 0.5846], ["N", 0.9961, 0.333, 0.5837], ["Ga", 0.1669, 0.6646, 0.5417], ["Ga", 0.3359, 0.0022, 0.5422], ["Ga", 0.1661, 0.1665, 0.5428], ["Ga", 0.3345, 0.5016, 0.5419], ["Ga", 0.5005, 0.8339, 0.5429], ["Ga", 0.4992, 0.333, 0.5425], ["Ga", 0.6671, 0.6674, 0.5431], ["Ga", 0.8317, 0.9997, 0.5428], ["Ga", 0.6675, 0.167, 0.5433], ["Ga", 0.8329, 0.4992, 0.543], ["Ga", 0.9977, 0.833, 0.5421], ["Ga", 0.9983, 0.3327, 0.5425], ["N", 0.0, 0.5, 0.5287], ["N", 0.1667, 0.8333, 0.5287], ["N", 0.0, 0.0, 0.5287], ["N", 0.1667, 0.3333, 0.5287], ["N", 0.3333, 0.6667, 0.5287], ["N", 0.3333, 0.1667, 0.5287], ["N", 0.5, 0.5, 0.5287], ["N", 0.6667, 0.8333, 0.5287], ["N", 0.5, 0.0, 0.5287], ["N", 0.6667, 0.3333, 0.5287], ["N", 0.8333, 0.6667, 0.5287], ["N", 0.8333, 0.1667, 0.5287], ["Ga", 0.0, 0.5, 0.4871], ["Ga", 0.1667, 0.8333, 0.4871], ["Ga", 0.0, 0.0, 0.4871], ["Ga", 0.1667, 0.3333, 0.4871], ["Ga", 0.3333, 0.6667, 0.4871], ["Ga", 0.3333, 0.1667, 0.4871], ["Ga", 0.5, 0.5, 0.4871], ["Ga", 0.6667, 0.8333, 0.4871], ["Ga", 0.5, 0.0, 0.4871], ["Ga", 0.6667, 0.3333, 0.4871], ["Ga", 0.8333, 0.6667, 0.4871], ["Ga", 0.8333, 0.1667, 0.4871], ["N", 0.1667, 0.6667, 0.4734], ["N", 0.3333, 1.0, 0.4734], ["N", 0.1667, 0.1667, 0.4734], ["N", 0.3333, 0.5, 0.4734], ["N", 0.5, 0.8333, 0.4734], ["N", 0.5, 0.3333, 0.4734], ["N", 0.6667, 0.6667, 0.4734], ["N", 0.8333, 1.0, 0.4734], ["N", 0.6667, 0.1667, 0.4734], ["N", 0.8333, 0.5, 0.4734], ["N", 0.0, 0.8333, 0.4734], ["N", 1.0, 0.3333, 0.4734], ["Ga", 0.1667, 0.6667, 0.4317], ["Ga", 0.3333, 1.0, 0.4317], ["Ga", 0.1667, 0.1667, 0.4317], ["Ga", 0.3333, 0.5, 0.4317], ["Ga", 0.5, 0.8333, 0.4317], ["Ga", 0.5, 0.3333, 0.4317], ["Ga", 0.6667, 0.6667, 0.4317], ["Ga", 0.8333, 1.0, 0.4317], ["Ga", 0.6667, 0.1667, 0.4317], ["Ga", 0.8333, 0.5, 0.4317], ["Ga", 0.0, 0.8333, 0.4317], ["Ga", 1.0, 0.3333, 0.4317], ["N", 0.0, 0.5, 0.4181], ["N", 0.1667, 0.8333, 0.4181], ["N", 0.0, 0.0, 0.4181], ["N", 0.1667, 0.3333, 0.4181], ["N", 0.3333, 0.6667, 0.4181], ["N", 0.3333, 0.1667, 0.4181], ["N", 0.5, 0.5, 0.4181], ["N", 0.6667, 0.8333, 0.4181], ["N", 0.5, 0.0, 0.4181], ["N", 0.6667, 0.3333, 0.4181], ["N", 0.8333, 0.6667, 0.4181], ["N", 0.8333, 0.1667, 0.4181], ["Ga", 0.0, 0.5, 0.3764], ["Ga", 0.1667, 0.8333, 0.3764], ["Ga", 0.0, 0.0, 0.3764], ["Ga", 0.1667, 0.3333, 0.3764], ["Ga", 0.3333, 0.6667, 0.3764], ["Ga", 0.3333, 0.1667, 0.3764], ["Ga", 0.5, 0.5, 0.3764], ["Ga", 0.6667, 0.8333, 0.3764], ["Ga", 0.5, 0.0, 0.3764], ["Ga", 0.6667, 0.3333, 0.3764], ["Ga", 0.8333, 0.6667, 0.3764], ["Ga", 0.8333, 0.1667, 0.3764], ["N", 0.1667, 0.6667, 0.3628], ["N", 0.3333, 1.0, 0.3628], ["N", 0.1667, 0.1667, 0.3628], ["N", 0.3333, 0.5, 0.3628], ["N", 0.5, 0.8333, 0.3628], ["N", 0.5, 0.3333, 0.3628], ["N", 0.6667, 0.6667, 0.3628], ["N", 0.8333, 1.0, 0.3628], ["N", 0.6667, 0.1667, 0.3628], ["N", 0.8333, 0.5, 0.3628], ["N", 0.0, 0.8333, 0.3628], ["N", 1.0, 0.3333, 0.3628], ["H", 0.3333, 1.0, 0.341], ["H", 0.1667, 0.1667, 0.341], ["H", 0.3333, 0.5, 0.341], ["H", 0.5, 0.8333, 0.341], ["H", 0.6667, 0.6667, 0.341], ["H", 0.6667, 0.1667, 0.341], ["H", 0.8333, 0.5, 0.341], ["H", 0.0, 0.8333, 0.341], ["H", 1.0, 0.3333, 0.341], ["Ga", 0.0016, 0.5027, 0.9992], ["Ga", 0.1686, 0.8326, 0.999], ["Ga", 0.0007, 0.0012, 0.0013], ["Ga", 0.1684, 0.3346, 0.0004], ["Ga", 0.3348, 0.6696, 0.9995], ["Ga", 0.3348, 0.169, 0.0011], ["Ga", 0.5028, 0.5016, 0.0011], ["Ga", 0.667, 0.833, 0.0002], ["Ga", 0.504, 0.0012, 0.9997], ["Ga", 0.668, 0.3331, 0.9994], ["Ga", 0.8334, 0.6666, 1.0], ["Ga", 0.8326, 0.1676, 0.0011], ["N", 0.1678, 0.668, 0.0136], ["N", 0.3354, 0.0006, 0.0129], ["N", 0.1679, 0.168, 0.0144], ["N", 0.3345, 0.5018, 0.0133], ["N", 0.5016, 0.835, 0.0138], ["N", 0.5029, 0.3345, 0.014], ["N", 0.6686, 0.6676, 0.0141], ["N", 0.8331, 0.0003, 0.014], ["N", 0.6672, 0.1675, 0.0141], ["N", 0.8339, 0.5005, 0.0135], ["N", 0.0019, 0.8336, 0.0131], ["N", 0.0019, 0.3355, 0.0132], ["Ga", 0.1668, 0.6669, 0.0549], ["Ga", 0.3336, 0.9996, 0.0548], ["Ga", 0.1669, 0.167, 0.0556], ["Ga", 0.3334, 0.5006, 0.055], ["Ga", 0.5001, 0.8336, 0.0551], ["Ga", 0.501, 0.3336, 0.0553], ["Ga", 0.6672, 0.667, 0.0554], ["Ga", 0.8328, 0.9997, 0.0554], ["Ga", 0.6664, 0.1668, 0.0553], ["Ga", 0.8334, 0.5, 0.0549], ["Ga", 0.0004, 0.833, 0.055], ["Ga", 0.0005, 0.3342, 0.055], ["N", 0.0, 0.5, 0.069], ["N", 0.1667, 0.8333, 0.069], ["N", 0.0, 0.0, 0.069], ["N", 0.1667, 0.3333, 0.069], ["N", 0.3333, 0.6667, 0.069], ["N", 0.3333, 0.1667, 0.069], ["N", 0.5, 0.5, 0.069], ["N", 0.6667, 0.8333, 0.069], ["N", 0.5, 0.0, 0.069], ["N", 0.6667, 0.3333, 0.069], ["N", 0.8333, 0.6667, 0.069], ["N", 0.8333, 0.1667, 0.069], ["Ga", 0.0, 0.5, 0.1107], ["Ga", 0.1667, 0.8333, 0.1107], ["Ga", 0.0, 0.0, 0.1107], ["Ga", 0.1667, 0.3333, 0.1107], ["Ga", 0.3333, 0.6667, 0.1107], ["Ga", 0.3333, 0.1667, 0.1107], ["Ga", 0.5, 0.5, 0.1107], ["Ga", 0.6667, 0.8333, 0.1107], ["Ga", 0.5, 0.0, 0.1107], ["Ga", 0.6667, 0.3333, 0.1107], ["Ga", 0.8333, 0.6667, 0.1107], ["Ga", 0.8333, 0.1667, 0.1107], ["N", 0.1667, 0.6667, 0.1243], ["N", 0.3333, 1.0, 0.1243], ["N", 0.1667, 0.1667, 0.1243], ["N", 0.3333, 0.5, 0.1243], ["N", 0.5, 0.8333, 0.1243], ["N", 0.5, 0.3333, 0.1243], ["N", 0.6667, 0.6667, 0.1243], ["N", 0.8333, 1.0, 0.1243], ["N", 0.6667, 0.1667, 0.1243], ["N", 0.8333, 0.5, 0.1243], ["N", 0.0, 0.8333, 0.1243], ["N", 1.0, 0.3333, 0.1243], ["Ga", 0.1667, 0.6667, 0.166], ["Ga", 0.3333, 1.0, 0.166], ["Ga", 0.1667, 0.1667, 0.166], ["Ga", 0.3333, 0.5, 0.166], ["Ga", 0.5, 0.8333, 0.166], ["Ga", 0.5, 0.3333, 0.166], ["Ga", 0.6667, 0.6667, 0.166], ["Ga", 0.8333, 1.0, 0.166], ["Ga", 0.6667, 0.1667, 0.166], ["Ga", 0.8333, 0.5, 0.166], ["Ga", 0.0, 0.8333, 0.166], ["Ga", 1.0, 0.3333, 0.166], ["N", 0.0, 0.5, 0.1796], ["N", 0.1667, 0.8333, 0.1796], ["N", 0.0, 0.0, 0.1796], ["N", 0.1667, 0.3333, 0.1796], ["N", 0.3333, 0.6667, 0.1796], ["N", 0.3333, 0.1667, 0.1796], ["N", 0.5, 0.5, 0.1796], ["N", 0.6667, 0.8333, 0.1796], ["N", 0.5, 0.0, 0.1796], ["N", 0.6667, 0.3333, 0.1796], ["N", 0.8333, 0.6667, 0.1796], ["N", 0.8333, 0.1667, 0.1796], ["Ga", 0.0, 0.5, 0.2213], ["Ga", 0.1667, 0.8333, 0.2213], ["Ga", 0.0, 0.0, 0.2213], ["Ga", 0.1667, 0.3333, 0.2213], ["Ga", 0.3333, 0.6667, 0.2213], ["Ga", 0.3333, 0.1667, 0.2213], ["Ga", 0.5, 0.5, 0.2213], ["Ga", 0.6667, 0.8333, 0.2213], ["Ga", 0.5, 0.0, 0.2213], ["Ga", 0.6667, 0.3333, 0.2213], ["Ga", 0.8333, 0.6667, 0.2213], ["Ga", 0.8333, 0.1667, 0.2213], ["N", 0.1667, 0.6667, 0.2349], ["N", 0.3333, 1.0, 0.2349], ["N", 0.1667, 0.1667, 0.2349], ["N", 0.3333, 0.5, 0.2349], ["N", 0.5, 0.8333, 0.2349], ["N", 0.5, 0.3333, 0.2349], ["N", 0.6667, 0.6667, 0.2349], ["N", 0.8333, 1.0, 0.2349], ["N", 0.6667, 0.1667, 0.2349], ["N", 0.8333, 0.5, 0.2349], ["N", 0.0, 0.8333, 0.2349], ["N", 1.0, 0.3333, 0.2349], ["H", 0.3333, 1.0, 0.2567], ["H", 0.1667, 0.1667, 0.2567], ["H", 0.3333, 0.5, 0.2567], ["H", 0.5, 0.8333, 0.2567], ["H", 0.6667, 0.6667, 0.2567], ["H", 0.6667, 0.1667, 0.2567], ["H", 0.8333, 0.5, 0.2567], ["H", 0.0, 0.8333, 0.2567], ["H", 1.0, 0.3333, 0.2567], ["O", 0.6774, 0.9921, 0.7814], ["O", 0.8131, 0.8153, 0.9104], ["O", 0.169, 0.1618, 0.8484], ["Sc", 0.677, 0.3921, 0.7113], ["Sc", 0.9847, 0.3401, 0.8911], ["Sc", 0.3667, 0.5038, 0.8838], ["O", 0.2972, 0.379, 0.7393], ["O", 0.5712, 0.6827, 0.7407], ["Sc", 0.9658, 0.8762, 0.7084], ["O", 0.0316, 0.5337, 0.6367], ["O", 0.5251, 0.1661, 0.9044], ["O", 0.6693, 0.9793, 0.8511], ["Sc", 0.2795, 0.6991, 0.718], ["Sc", 0.7884, 0.9576, 0.8862], ["O", 0.6959, 0.7551, 0.7951], ["O", 0.7429, 0.2628, 0.8014], ["O", 0.6227, 0.3132, 0.6364], ["Sc", 0.715, 0.653, 0.7592], ["Y", 0.5985, 0.5475, 0.8202], ["O", 0.9982, 0.0079, 0.9619], ["O", 0.4276, 0.5699, 0.7937], ["O", 0.818, 0.8402, 0.8532], ["O", 0.6855, 0.3271, 0.9604], ["O", 0.4792, 0.3456, 0.7993], ["Sc", 0.8115, 0.9712, 0.6653], ["O", 0.5931, 0.4904, 0.687], ["O", 0.1692, 0.316, 0.9604], ["Sc", 0.3448, 0.3398, 0.9421], ["Sc", 0.4781, 0.8408, 0.6632], ["Sc", 0.7692, 0.9288, 0.8206], ["O", 0.4981, 0.4951, 0.6357], ["O", 0.971, 0.9939, 0.6362], ["O", 0.8364, 0.414, 0.6863], ["Y", 0.0051, 0.8515, 0.9343], ["O", 0.3401, 0.1817, 0.9616], ["O", 0.8357, 0.167, 0.9616], ["Sc", 0.5798, 0.3706, 0.8852], ["Sc", 0.9687, 0.6152, 0.6664], ["Sc", 0.9895, 0.4071, 0.7165], ["O", 0.9005, 0.7284, 0.7414], ["O", 0.1741, 0.4731, 0.906], ["O", 0.8304, 0.342, 0.9118], ["Sc", 0.0887, 0.2682, 0.833], ["Y", 0.2749, 0.0276, 0.6882], ["Sc", 0.6502, 0.6581, 0.9372], ["O", 0.3582, 0.845, 0.9102], ["O", 0.7447, 0.4699, 0.8543], ["O", 0.8111, 0.3951, 0.7443], ["O", 0.827, 0.665, 0.9602], ["O", 0.1185, 0.566, 0.7446], ["O", 0.3036, 0.1538, 0.638], ["O", 0.173, 0.8424, 0.9591], ["O", 0.8406, 0.1539, 0.6385], ["Y", 0.505, 0.9858, 0.8772], ["Y", 0.6924, 0.1941, 0.6613], ["O", 0.5199, 0.1295, 0.7638], ["O", 0.6488, 0.8095, 0.9614], ["Sc", 0.3297, 0.3752, 0.7801], ["O", 0.3362, 0.6895, 0.9609], ["O", 0.9787, 0.0643, 0.6916], ["O", 0.2566, 0.4816, 0.849], ["O", 0.1117, 0.5974, 0.6903], ["Y", 0.9642, 0.5956, 0.7664], ["Y", 0.2435, 0.586, 0.8119], ["O", 0.3807, 0.6292, 0.6919], ["Sc", 0.1268, 0.2144, 0.7196], ["Y", 0.3481, 0.0217, 0.9353], ["Y", 0.545, 0.019, 0.7264], ["Sc", 0.1953, 0.5216, 0.6613], ["O", 0.5015, 0.4943, 0.9616], ["O", 0.5185, 0.0089, 0.9598], ["O", 0.4965, 0.6609, 0.9122], ["O", 0.1025, 0.3483, 0.6901], ["O", 0.7625, 0.5388, 0.7912], ["Sc", 0.5268, 0.7728, 0.7755], ["Y", 0.5183, 0.0374, 0.8052], ["Y", 0.1218, 0.1935, 0.6559], ["O", 0.1821, 0.9977, 0.9053], ["O", 0.6582, 0.001, 0.6866], ["O", 0.9513, 0.1459, 0.9011], ["Sc", 0.5053, 0.8253, 0.9369], ["O", 0.3692, 0.8904, 0.6957], ["O", 0.3348, 0.6929, 0.6369], ["O", 0.1533, 0.0356, 0.7237], ["O", 0.4209, 0.8229, 0.7473], ["O", 0.6879, 0.5179, 0.912], ["O", 0.9626, 0.2331, 0.7413], ["O", 0.4135, 0.8095, 0.808], ["O", 0.6552, 0.9927, 0.9107], ["Sc", 0.8589, 0.42, 0.8283], ["O", 0.981, 0.6639, 0.9093], ["O", 0.0309, 0.5662, 0.8087], ["O", 0.5427, 0.1969, 0.6965], ["O", 0.8317, 0.6468, 0.6385], ["O", 0.5427, 0.5196, 0.8645], ["Sc", 0.6889, 0.1744, 0.9354], ["O", 0.0712, 0.828, 0.681], ["Sc", 0.4593, 0.5163, 0.7159], ["Sc", 0.8583, 0.1834, 0.7785], ["Sc", 0.6279, 0.3356, 0.7745], ["Y", 0.8272, 0.6736, 0.8781], ["O", 0.1801, 0.378, 0.6326], ["Sc", 0.9909, 0.162, 0.9434], ["Y", 0.1733, 0.6474, 0.9297], ["O", 0.4175, 0.0748, 0.8475], ["O", 0.5906, 0.4501, 0.7434], ["O", 0.0041, 0.522, 0.9604], ["O", 0.6449, 0.8157, 0.6391], ["O", 0.7793, 0.7952, 0.6864], ["O", 0.3697, 0.317, 0.8989], ["Sc", 0.2792, 0.1211, 0.8719], ["Sc", 0.468, 0.3291, 0.6581], ["O", 0.9264, 0.1128, 0.8098], ["Sc", 0.6731, 0.653, 0.6573], ["Sc", 0.835, 0.4969, 0.9381], ["O", 0.5098, 0.0029, 0.6384], ["O", 0.1568, 0.3613, 0.796], ["O", 0.299, 0.2547, 0.6867], ["O", 0.9545, 0.3357, 0.8499]]}, "definitions": "The barrier for holes is the channel's valence edge less the insulator's, and that for electrons is the insulator's conduction edge less the channel's. By our own rule, the glass's valence edge passes over one filled level for every 20 anions, which in oxides usually puts it 0.2 to 0.7 eV under the highest, and with nitrogen can put it further. Its conduction edge passes over up to as many empty levels that are spread over fewer than ten atoms.", "run_times": ["r²SCAN and HSE06 on the channel's crystal (4 atoms): 11 s on 16 vCPUs (Intel Xeon).", "melt, quench and vibrations of the glass with PET-MAD, 6 runs (100 atoms): 2,417 to 2,823 s each on 4 vCPUs (AMD EPYC).", "r²SCAN relaxation of the glass in the DFT code, 6 runs (100 atoms): 148 to 355 s each on 16 vCPUs (AMD EPYC, Intel Xeon).", "levels of the glass in the DFT code, once with HSE06 and twice with dielectric-dependent PBE0, 6 runs (100 atoms): 226 to 537 s each on 16 vCPUs (AMD EPYC, Intel Xeon).", "melt and quench of the insulator on the channel with PET-MAD, 10 runs (287 atoms): 957 to 1,281 s each on 16 vCPUs (AMD EPYC, Intel Xeon).", "r²SCAN relaxation of the stack in the DFT code, 10 runs (377 atoms): 318 to 1,004 s each on 16 vCPUs (AMD EPYC, Intel Xeon)."]}